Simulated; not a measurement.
{"formula": "La6BiSe3S2", "space_group": "C2/m", "property": "plasma frequency and Fermi velocity", "method": {"name": "r²SCAN+rVV10", "program": "The DFT code and BoltzTraP2 26.3.1", "known_error": "In our tests on 28 metals, its plasma frequencies missed the measured ones by 13% in the median and were mostly too high, most of all in the magnets Fe and FeSn, at 1.7 and 2.6 times the measured."}, "notes": ["BoltzTraP2 interpolated the bands from 3692 irreducible k-points. The sums over the Fermi surface are at 300 K, without spin–orbit coupling. The plasma frequency is Drude's, unscreened. All electrons are taken to have one mean free path λ, which isn't calculated. Correlations that make electrons heavier are left out."], "structure": {"cell": {"a": 18.817, "b": 4.322, "c": 8.651, "beta": 103.33}, "sites": [["La", "4i", 0.1707, 0, 0.5754], ["La", "4i", 0.1732, 0, 0.0993], ["La", "4i", 0.4935, 0, 0.7325], ["Bi", "2a", 0, 0, 0], ["Se", "2c", 0, 0, 0.5], ["Se", "4i", 0.3376, 0, 0.1684], ["S", "4i", 0.3314, 0, 0.6641]], "relaxed_in": "r²SCAN+rVV10", "starting_structure": "a calculated one from the Alexandria database"}, "values": {"plasma_frequency_eV": 3.37, "rms_fermi_velocity_1e5_m_per_s": 4.87, "resistivity_times_mean_free_path_1e-16_ohm_m2": 22.4, "lowest_plasma_frequency_eV": 3.03, "highest_plasma_frequency_eV": 3.66, "resistivity_times_mean_free_path_along_best_axis_1e-16_ohm_m2": 19.3, "resistivity_times_mean_free_path_along_worst_axis_1e-16_ohm_m2": 27.2}, "ground_state": {"method": "r²SCAN+rVV10", "program": "dft", "energy_above_hull_meV_per_atom": 48, "magnetic_order": "none"}, "notes_on_the_results": {"notes": ["The plasma frequency is 3.66 eV along b, 3.39 at 3° from the normal to the bc plane and 3.03 at 3° from c, with a root mean square of 3.37. On their own k-mesh, these sums have 0.52 states per eV and atom at the Fermi level.", "The resistivity times λ is 19.3 × 10⁻¹⁶ Ω m² along b, 22.1 at 6° from the normal to the bc plane and 27.2 at 6° from c, with a harmonic mean of 22.4."]}, "run_times": {"this_property": ["r²SCAN+rVV10 single point with band energies, 11 runs (12 atoms, 135 k-points): from 18 s (bands at 69 k-points) to 82 s (bands at 1,230 k-points) on 16 vCPUs (AMD EPYC), summing to 8.5 min.", "BoltzTraP2, band interpolation and Boltzmann transport, 4 runs (12 atoms): from 3 s (6 bands, 69 irreducible k-points) to 8 s (7 bands, 1,171 irreducible k-points) on 4 vCPUs (AMD EPYC), summing to 19 s.", "BoltzTraP2, band interpolation and Boltzmann transport (12 atoms, 7 bands, 3,692 irreducible k-points): 38 s on 32 vCPUs (AMD EPYC).", "Together these used 2.6 vCPU-hours."]}}